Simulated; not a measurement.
{"formula": "TmPt2", "space_group": "Fd-3m", "property": "relaxed structure and ground state", "method": {"name": "OFR2", "program": "VASP 6.6.1", "in_general": "The crystal is relaxed with density functional theory in VASP, a plane-wave PAW code, using OFR2, a meta-GGA functional that takes the density's Laplacian in place of the orbitals' kinetic energy, with spin. DFT starts from a learned potential's guess (PET-MAD or PET-OMat) where that lies near the starting structure, and from the starting structure too where the guess goes far. A few collinear magnetic orders are tried wherever a moment survives, and the relaxation keeps the starting symmetry unless such an order lowers it. All this is at 0 K, for perfectly ordered crystals, without zero-point energy, spin–orbit coupling, a Hubbard U or long-range dispersion forces. VASP gives the energies, forces and stresses, and our own optimiser moves the atoms and the cell, with the stress corrected for the finite cutoff. In our tests 14 of 17 magnets with up to four atoms gave a result, for 4 to 38 core-hours each, and most larger ones hadn't after three hours on 16 CPUs. Its stress missed its energy's slope by enough to move the volumes of elemental H, Mn and Fe by 4 to 5%, and its forces on Zr were noisy by up to 0.08 eV/Å. Two elements that it doesn't take here converged in it to energies that seem too low by over 0.1 eV per atom, and a compound could do the same.", "caveats": ["Holding 4f in the core can leave false steps in formation energy against La and Lu, which keep it in the valence. We haven't measured them in OFR2. A frozen 4f shell overstates the lanthanides' contraction. In our r²SCAN tests against measured cells, insulators' volumes were typically 2% too large with Pr or Nd and 1 to 2% too small with Dy to Tm, against 0.5% too large with Y, La or Lu.", "In our tests this functional took one or more elements, which it isn't run on, to energies that seem too low by over 0.1 eV per atom. A compound could do the same.", "Our PAW files hold the 4f electrons of Tm in the core, as those of a trivalent ion, so its 4f moments and levels are left out unless a method treats that shell by name."]}, "notes": ["Tm is calculated as trivalent, with its 4f electrons held in the core, so their moment and levels are left out.", "Holding 4f in the core can leave false steps in formation energy against La and Lu, which keep it in the valence. We haven't measured them in OFR2. A frozen 4f shell overstates the lanthanides' contraction. In our r²SCAN tests against measured cells, insulators' volumes were typically 2% too large with Pr or Nd and 1 to 2% too small with Dy to Tm, against 0.5% too large with Y, La or Lu."], "structure": {"origin_choice": 2, "cell": {"a": 7.549}, "sites": [["Tm", "8a", 0.125, 0.125, 0.125], ["Pt", "16d", 0.5, 0.5, 0.5]], "relaxed_in": "OFR2", "starting_structure": "a measured one from the Crystallography Open Database", "before_relaxation": {"space_group": "Fd-3m", "origin_choice": 2, "cell": {"a": 7.556}, "sites": [["Tm", "8a", 0.125, 0.125, 0.125], ["Pt", "16d", 0.5, 0.5, 0.5]]}}, "values": {"volume_Å3_per_atom": 17.93, "density_g_per_cm3": 17.26, "formation_energy_eV_per_atom": -1.15, "band_gap_eV": 0.0, "magnetic_order_without_4f_moments": "none"}, "measured": ["Measured at an unlisted temperature: a = 7.556 Å (Moriarty et al., Acta Crystallographica 21, 840, 1966; COD 2310232). The relaxed volume is 0.3% smaller."], "notes_on_the_results": {"notes": ["Relaxed TmPt₂: space group Fd-3m, 6 atoms in the primitive cell, 17.93 Å³ per atom, 17.26 g/cm³", "Neighbours: Tm has 12 Pt at 3.13 Å and 4 Tm at 3.27 Å. Pt has 6 Pt at 2.67 Å and 6 Tm at 3.13 Å [icosahedron].", "Formation energy: −1.150 eV per atom, from hcp Tm (space group P6_3/mmc) and fcc Pt (space group Fm-3m).", "Magnetism: no moments. No lower state came from starting with parallel spins. Tm's 4f moment is left out, since its 4f electrons are held in the core.", "Band gap (OFR2): none, so it is a metal. The density of states at the Fermi level, averaged over about 0.1 eV, is 0.59 per eV per atom."]}, "run_times": {"this_calculation": ["VASP, OFR2 single point, 4 runs (6 atoms): from 70 s (6×6×6 k-mesh, light settings) to 2.1 min (6×6×6 k-mesh, spin-polarised, light settings) on 4 vCPUs (AMD EPYC), summing to 6.8 min.", "The learned potential PET-OMat, finite-difference Hessian to precondition DFT's relaxation (6 atoms): 11 s on 4 vCPUs (AMD EPYC).", "VASP, OFR2 relaxation (6 atoms, 6×6×6 k-mesh, 2 steps): 3.1 min on 4 vCPUs (AMD EPYC).", "VASP, OFR2 single point with band energies (6 atoms, 432 k-points, bands at 45 k-points): 3.4 min on 4 vCPUs (AMD EPYC).", "Together these used 54 vCPU-minutes."]}}